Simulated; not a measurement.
{"series": "Ions by the loss of allyl from Ru(allyl)2(CO)ₙ, in the gas", "what_changes": "the number of CO ligands, n", "about": "These values are gathered from the members' own records, and the series may have further members that aren't given here. A pair of members is compared in the methods that have both. The methods disagree on it if two put it in opposite orders, each by more than any stated margin, and it's otherwise too close to tell if one is within that margin. Signs are counted likewise. A percentage is null where the mean size is within the margin. Agreement between methods doesn't show that they're right.", "quantities": [{"quantity": "the threshold at 0 K of dissociative attachment, with the electron on what is lost, in eV", "methods_and_checks": ["A threshold is the least energy that an electron has to bring for the parts at rest, with no barrier or resonance calculated, and a negative one means that the step gives out energy. Single points in PySCF, in a triple-zeta basis with diffuse functions (quadruple zeta for CCSD(T)), on ωB97X-D3(BJ) structures, with a shared spin–orbit shift and, unless the value is vertical, zero-point energy. A member may never have been made. Each ion has the lowest form that any start reached. Other isomers weren't searched for, and may lie lower. Thresholds of attachment aren't checked against measurements."], "members": [{"member": "e⁻ + Ru(allyl)2 → Ru(allyl) + allyl⁻", "note": "The triplet of Ru(allyl)2 lies too close to its singlet to be sure of its spin.", "ωB97M-V": 2.57, "PBE0-D3(BJ)": 2.66, "r²SCAN-D4": 2.81, "B2GP-PLYP-D3(BJ)": 2.87, "CCSD(T)": 2.9}, {"member": "e⁻ + Ru(allyl)2(CO) → Ru(allyl)(CO) + allyl⁻", "ωB97M-V": 2.3, "PBE0-D3(BJ)": 2.38, "r²SCAN-D4": 2.49, "B2GP-PLYP-D3(BJ)": 2.65}, {"member": "e⁻ + Ru(allyl)2(CO)2 → Ru(allyl)(CO)2 + allyl⁻", "ωB97M-V": 1.91, "PBE0-D3(BJ)": 1.88, "r²SCAN-D4": 1.88, "B2GP-PLYP-D3(BJ)": 2.23}], "agreement": {"margin": 0.05, "all methods": {"on_each_member's_sign": {"agree": 3, "disagree": 0}, "on_each_pair's_order": {"agree": 3, "disagree": 0}}, "PBE0-D3(BJ) against ωB97M-V": {"on_each_member's_sign": {"agree": 3, "disagree": 0}, "on_each_pair's_order": {"agree": 3, "disagree": 0}, "mean_difference": 0.0467, "mean_absolute_difference_as_percent_of_the_mean_size": 2.9, "mean_absolute_difference_in_changes_between_members_as_percent_of_their_mean_size": 18.2}, "r²SCAN-D4 against ωB97M-V": {"on_each_member's_sign": {"agree": 3, "disagree": 0}, "on_each_pair's_order": {"agree": 3, "disagree": 0}, "mean_difference": 0.133, "mean_absolute_difference_as_percent_of_the_mean_size": 6.8, "mean_absolute_difference_in_changes_between_members_as_percent_of_their_mean_size": 40.9}, "B2GP-PLYP-D3(BJ) against ωB97M-V": {"on_each_member's_sign": {"agree": 3, "disagree": 0}, "on_each_pair's_order": {"agree": 3, "disagree": 0}, "mean_difference": 0.323, "mean_absolute_difference_as_percent_of_the_mean_size": 14.3, "mean_absolute_difference_in_changes_between_members_as_percent_of_their_mean_size": 7.6}}}, {"quantity": "the threshold at 0 K of dissociative ionisation, in eV", "methods_and_checks": ["A threshold is the least energy that an electron has to bring for the parts at rest, with no barrier or resonance calculated, and a negative one means that the step gives out energy. Single points in PySCF, in a triple-zeta basis with diffuse functions (quadruple zeta for CCSD(T)), on ωB97X-D3(BJ) structures, with a shared spin–orbit shift and, unless the value is vertical, zero-point energy. A member may never have been made. Each ion has the lowest form that any start reached. Other isomers weren't searched for, and may lie lower. The check that follows covers only the members that are marked as within it. On 16 measured thresholds of dissociative ionisation (of halomethanes, three hydrides and three carbonyls), ωB97M-V is off by a mean of 0.25 eV (2.1%), which passes the limit of 3% that was set beforehand, as do its trends."], "members": [{"member": "e⁻ + Ru(allyl)2 → Ru(allyl)⁺ + allyl + 2 e⁻", "note": "ωB97M-V is 0.43 eV from CCSD(T) for this value, so the main value is unsure. CCSD(T) is unsure, since its triples move it by 0.71 eV for this value. Its own record has more doubts.", "ωB97M-V": 9.55, "PBE0-D3(BJ)": 9.55, "r²SCAN-D4": 9.67, "B2GP-PLYP-D3(BJ)": 9.97, "CCSD(T)": 9.98}, {"member": "e⁻ + Ru(allyl)2(CO) → Ru(allyl)(CO)⁺ + allyl + 2 e⁻", "ωB97M-V": 9.75, "PBE0-D3(BJ)": 9.8, "r²SCAN-D4": 9.84, "B2GP-PLYP-D3(BJ)": 10.08}, {"member": "e⁻ + Ru(allyl)2(CO)2 → Ru(allyl)(CO)2⁺ + allyl + 2 e⁻", "ωB97M-V": 9.62, "PBE0-D3(BJ)": 9.59, "r²SCAN-D4": 9.55, "B2GP-PLYP-D3(BJ)": 9.95}], "agreement": {"margin": 0.05, "all methods": {"on_each_member's_sign": {"agree": 3, "disagree": 0}, "on_each_pair's_order": {"agree": 2, "disagree": 1}}, "PBE0-D3(BJ) against ωB97M-V": {"on_each_member's_sign": {"agree": 3, "disagree": 0}, "on_each_pair's_order": {"agree": 2, "disagree": 0, "too_close_to_tell": 1}, "mean_difference": 0.00667, "mean_absolute_difference_as_percent_of_the_mean_size": 0.3, "mean_absolute_difference_in_changes_between_members_as_percent_of_their_mean_size": 40.0}, "r²SCAN-D4 against ωB97M-V": {"on_each_member's_sign": {"agree": 3, "disagree": 0}, "on_each_pair's_order": {"agree": 2, "disagree": 1}, "mean_difference": 0.0467, "mean_absolute_difference_as_percent_of_the_mean_size": 1.0, "mean_absolute_difference_in_changes_between_members_as_percent_of_their_mean_size": 95.0}, "B2GP-PLYP-D3(BJ) against ωB97M-V": {"on_each_member's_sign": {"agree": 3, "disagree": 0}, "on_each_pair's_order": {"agree": 2, "disagree": 0, "too_close_to_tell": 1}, "mean_difference": 0.36, "mean_absolute_difference_as_percent_of_the_mean_size": 3.7, "mean_absolute_difference_in_changes_between_members_as_percent_of_their_mean_size": 45.0}}}, {"quantity": "the threshold at 0 K of dissociative attachment, with the electron on what remains, in eV", "methods_and_checks": ["A threshold is the least energy that an electron has to bring for the parts at rest, with no barrier or resonance calculated, and a negative one means that the step gives out energy. Single points in PySCF, in a triple-zeta basis with diffuse functions (quadruple zeta for CCSD(T)), on ωB97X-D3(BJ) structures, with a shared spin–orbit shift and, unless the value is vertical, zero-point energy. A member may never have been made. Each ion has the lowest form that any start reached. Other isomers weren't searched for, and may lie lower. Thresholds of attachment aren't checked against measurements."], "members": [{"member": "e⁻ + Ru(allyl)2 → Ru(allyl)⁻ + allyl", "note": "The triplet of Ru(allyl)2 lies too close to its singlet to be sure of its spin. The triplet of Ru(allyl)⁻ lies too close to its singlet to be sure of its spin. Its own record has more doubts.", "ωB97M-V": 2.78, "PBE0-D3(BJ)": 2.69, "r²SCAN-D4": 2.66, "B2GP-PLYP-D3(BJ)": 3.0, "CCSD(T)": 2.92}, {"member": "e⁻ + Ru(allyl)2(CO) → Ru(allyl)(CO)⁻ + allyl", "note": "The triplet of Ru(allyl)(CO)⁻ lies too close to its singlet to be sure of its spin.", "ωB97M-V": 1.95, "PBE0-D3(BJ)": 1.84, "r²SCAN-D4": 1.75, "B2GP-PLYP-D3(BJ)": 1.69}, {"member": "e⁻ + Ru(allyl)2(CO)2 → Ru(allyl)(CO)2⁻ + allyl", "ωB97M-V": 0.85, "PBE0-D3(BJ)": 0.62, "r²SCAN-D4": 0.39, "B2GP-PLYP-D3(BJ)": 0.5}], "agreement": {"margin": 0.05, "all methods": {"on_each_member's_sign": {"agree": 3, "disagree": 0}, "on_each_pair's_order": {"agree": 3, "disagree": 0}}, "PBE0-D3(BJ) against ωB97M-V": {"on_each_member's_sign": {"agree": 3, "disagree": 0}, "on_each_pair's_order": {"agree": 3, "disagree": 0}, "mean_difference": -0.143, "mean_absolute_difference_as_percent_of_the_mean_size": 7.7, "mean_absolute_difference_in_changes_between_members_as_percent_of_their_mean_size": 7.3}, "r²SCAN-D4 against ωB97M-V": {"on_each_member's_sign": {"agree": 3, "disagree": 0}, "on_each_pair's_order": {"agree": 3, "disagree": 0}, "mean_difference": -0.26, "mean_absolute_difference_as_percent_of_the_mean_size": 14.0, "mean_absolute_difference_in_changes_between_members_as_percent_of_their_mean_size": 17.6}, "B2GP-PLYP-D3(BJ) against ωB97M-V": {"on_each_member's_sign": {"agree": 3, "disagree": 0}, "on_each_pair's_order": {"agree": 3, "disagree": 0}, "mean_difference": -0.13, "mean_absolute_difference_as_percent_of_the_mean_size": 14.9, "mean_absolute_difference_in_changes_between_members_as_percent_of_their_mean_size": 29.5}}}]}